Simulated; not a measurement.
{"property": "capture of carriers at a defect's level", "host": "α-Al₂O₃", "formula": "Al2O3", "space_group": "R-3c", "defect": "C on a site of O", "symbol": "C_O", "level": "(+6/+5)", "method": "Every value is calculated by DFT, and not measured, in our plane-wave PAW DFT code. Each is under its method's name: the screened hybrid HSE06; DD-r²SCAN, which is r²SCAN with a share of 1/ε∞ = 0.322 of unscreened exact exchange; the middle-range hybrid HISS; or plain r²SCAN, whose gap is too narrow. The cell has 190 sites, on r²SCAN's lattice, with one mean-value k-point and smooth cutoffs centred on 510 eV (HSE06 and HISS) and 540 eV (DD-r²SCAN and r²SCAN). Each charge's start came from a search of many sites, shapes and spins in r²SCAN and HSE06, on an earlier build. HSE06 relaxed those starts. To find two states that a downhill path joins, one charge's structure is then given the other charge and relaxed. Each method relaxed both states at those spins, and followed each along the line through the minima, with closed shells kept unpolarised. Lower electronic states were searched for at both minima's structures, and not at the other points. The points take a looser SCF tolerance than the default, which moved a test's energy by under 0.2 meV. Where the carrier leaves its orbital on the defect, the difference of the two curves is extended as a straight line. Levels have Kumagai and Oba's correction (Phys. Rev. B 89, 195205), and count from that method's own band edges. The ions beyond the cell are added, as a second vibration that a point charge displaces, to the relaxation energies, Huang–Rhys factors, light, barriers and cross-sections. Cross-sections follow Alkauskas, Yan and Van de Walle (Phys. Rev. B 90, 075202), on each method's anharmonic curves. All take HSE06's electron–phonon coupling with the bands within 26 meV of the edge, uncorrected for the cell's charge, and a point charge's Sommerfeld factor at HSE06's harmonic mean mass. That analysis is by our own code. There is no spin–orbit coupling, dispersion term, vibrational entropy or narrowing of the gap by vibrations.", "lab_check": {"result": "This kind missed most of the marks that were set before it was compared with measurements. Only its levels passed. The figures are HSE06's, mostly for Si, Ge and GaN, and no gate oxide or silicon nitride was checked.", "levels": "Passed in HSE06 and DD-r²SCAN, and missed in the other two. 55 of 57 were found, and missed by 0.13 eV on average (10% of the gap), and by up to 0.67. DD-r²SCAN's missed by 0.13, HISS's by 0.18 and r²SCAN's by 0.28. Differences within a host missed by 0.14 eV, which is 90% of their mean size, though those over 0.2 eV had the right sign in 93% of pairs. The only three in oxides (Ga₂O₃ and ZnO) were all about 0.4 eV too shallow (34 to 71% of their depth). HSE06's gaps of GaN and AlN are 8% too narrow, and the other hybrids' 5 to 16% too wide. Oxides' gaps may be further off.", "relaxation_energies": "Missed. 20 were too large by 0.17 eV on average (53% of the measured mean), as an offset and not a factor, and the other hybrids' were larger still. In GaN about 0.07 eV of that comes from how the measured ones are defined. Changes within a host were good to 28%, and those over 0.1 eV had the right sign in 96% of pairs. Ten phonon energies were 37% too low, largely as they leave out the ions beyond the cell.", "light": "Missed. All 16 energies were too low, by 0.45 eV on average (17%; DD-r²SCAN's missed by 12% and HISS's by 11%) and by up to 1.3 in ZnO, though changes over 0.2 eV within a host all had the right sign. Ten widths in GaN were within 11% on average, but their order was unreliable.", "cross_sections": "Missed badly. 30 of 44 got a value. The 16 that release under three times their relaxation energy were off by a median factor of 10, and by up to 10⁵. The other 14 were off by a median factor of about 6,000, and by up to 10¹⁰ or more, nearly all too low, as were all 7 at attractive centres.", "barriers": "Missed. The cross-sections' own had a value for only 11, which missed by 0.02 eV on average, or as much as their size. Of the 16 classical barriers on the curves, 8 were under 0.1 eV, and the rest were 0.12 to 2.3 eV. So a high barrier or a small cross-section here doesn't show that the real capture is slow."}, "known_error": "A random sample, of 69 levels of 25 defects, was repeated in HSE06 in a cell about twice as large, at one k-point. In gaps over 2 eV the levels moved by 0.3% of the gap on average, the relaxation energies by 1.5% of their mean and the barriers by 5% of theirs. In narrower gaps those were 1.3%, 7% and 27%, the last mostly in a few cases. Cross-sections typically moved under twofold, but at worst by over 10⁵ (in Ge). By the later, fuller set of those repeats, about one in nine distances between the minima, and one in seven Huang–Rhys factors, moved by 10% or more. Searching 26 crossings in all coordinates changed their barriers by about 20% of their mean, and lowered 5 by over 0.1 eV. In a small cell, VASP's HSE06 repeated 172 sums of the two relaxation energies to 0.3% of their mean in the wider gaps, and to 0.5% in the narrower. In one more it ended in another electronic state, and was 55% higher. A barrier that rests on an extended curve is rough. Searching 61 defects again, with three times the random moves, found a lower state at 7 of their 183 stable charges (4%).", "definitions": "Q is the mass-weighted distance along the straight line from the higher charge's minimum (x = 0) to the lower's (x = 1). A charge's relaxation energy is its energy at the other's structure above its own minimum. Its phonon energy is from the cell's curvature along Q about that minimum, and its Huang–Rhys factor counts the phonons in its relaxation. A barrier on the curves is the least classical energy at which the two states meet, with the carrier at its band's edge. Tunnelling or a crossing off the line can make a real activation energy far lower, and a repulsive centre's field adds to it. Marcus's is (released − λ)²/4λ, for the mean relaxation energy λ, where the two are within twofold. A capture is inverted if it releases more than the final charge's relaxation energy. Light's energies are vertical ones, between the level and that band's edge. They're given where they lie in the gap and both charges keep the carrier on the defect, and don't show that it glows. A width is at half height, for a Gaussian. It takes one vibration along the line for all those in the cell, and so is narrower than they would give wherever soft and stiff ones both take part. A cross-section is for direct capture by many phonons alone, into one final structure, and is the coefficient over √(3kT/m), with the density-of-states mass. It leaves out capture through excited or hydrogen-like states, other vibrations, Auger capture and light, so a real one can be far larger. The carrier is taken to be in its band, though many oxides trap holes by themselves. A host's atom between the sites, with an empty site beside it, has sometimes just swung aside by about 1 Å, with its bonds whole. A small v is a vacancy.", "notes_with_values_in_HSE06_unless_they_name_another_method": ["Some of these results are doubtful; see the notes after them."], "band_gap_eV": {"HSE06": 8.11, "DD-r²SCAN": 10.15, "HISS": 9.45, "r²SCAN": 7.15}, "level_above_valence_band_eV": {"HSE06": 2.6, "DD-r²SCAN": 3.71, "HISS": 3.35, "r²SCAN": 1.73}, "distance_between_the_minima_u½Å": {"HSE06": 2.8, "DD-r²SCAN": 2.96, "HISS": 2.88, "r²SCAN": 2.72}, "longest_move_of_an_atom_Å": {"HSE06": 0.37, "DD-r²SCAN": 0.42, "HISS": 0.39, "r²SCAN": 0.35}, "part_of_each_relaxation_energy_from_ions_beyond_the_cell_eV": 0.39, "states": [{"charge": 6, "net_spin_μB": 0, "structure_in_HSE06": "One O lies between the sites, with 1 C at 1.35 Å, 2 Al at 1.75 to 2.28 Å and 2 O at 2.19 to 2.24 Å. One C lies between the sites, with 4 O at 1.35 to 1.40 Å. A 4-fold site of O is empty, 1.13 Å from the O and 2.07 Å from the C. A 4-fold site of O is empty, 1.82 Å from the O and 2.35 Å from the C. The two empty sites are 2.87 Å apart. Those two atoms are 1.35 Å apart. Of the host's other atoms, these have drawn apart: Al–O from 1.97 to 2.77 Å.", "relaxation_energy_eV": {"HSE06": 1.78, "DD-r²SCAN": 1.88, "HISS": 1.9, "r²SCAN": 1.75}, "phonon_energy_meV": {"HSE06": 38, "DD-r²SCAN": 38, "HISS": 39, "r²SCAN": 39}, "Huang_Rhys_factor": {"HSE06": 40.0, "DD-r²SCAN": 43.0, "HISS": 42.0, "r²SCAN": 38.0}}, {"charge": 5, "net_spin_μB": 1, "structure_in_HSE06": "One C lies between the sites, with 4 O at 1.38 to 1.40 Å. A 4-fold site of O is empty, 2.45 Å from the C. Of the host's other atoms, these have drawn apart: Al–O from 1.97 to 2.79 Å and O–Al from 1.97 to 2.83 Å.", "relaxation_energy_eV": {"HSE06": 1.88, "DD-r²SCAN": 2.04, "HISS": 2.03, "r²SCAN": 1.84}, "phonon_energy_meV": {"HSE06": 42, "DD-r²SCAN": 42, "HISS": 43, "r²SCAN": 43}, "Huang_Rhys_factor": {"HSE06": 39.0, "DD-r²SCAN": 43.0, "HISS": 42.0, "r²SCAN": 38.0}}], "electron_capture": {"reaction": "C_O(+6) + e⁻ → C_O(+5)", "centre": "attractive", "energy_released_eV": {"HSE06": 5.51, "DD-r²SCAN": 6.44, "HISS": 6.09, "r²SCAN": 5.43}, "barrier_rests_on_an_extended_curve_in": "HSE06, DD-r²SCAN, HISS and r²SCAN", "barrier_on_the_curves_eV": {"HSE06": "1.8 to over 2.5, by where the extension begins", "DD-r²SCAN": "over 2.5", "HISS": "2.1 to over 2.5, by where the extension begins", "r²SCAN": "1.8 to over 2.5, by where the extension begins"}, "Marcus's_barrier_eV": {"HSE06": 1.85, "DD-r²SCAN": "over 2.5", "HISS": 2.17, "r²SCAN": 1.83}, "emitted_light_eV": {"HSE06": 3.63, "DD-r²SCAN": 4.4, "HISS": 4.06, "r²SCAN": 3.58}, "its_width_at_0_K_eV": {"HSE06": 0.72, "DD-r²SCAN": 0.75, "HISS": 0.76, "r²SCAN": 0.72}, "absorbed_light_that_frees_the_carrier_eV": {"HSE06": 7.29, "DD-r²SCAN": 8.32, "HISS": 7.99}, "doubts_on_the_cross_section": "An attractive centre often captures much faster through its hydrogen-like states.", "direct_multiphonon_cross_section_at_300_K_cm²": {"DD-r²SCAN": "under 1e-24"}, "in_HSE06": {"coupling_eV_per_u½Å": 0.099, "coupling_taken_at": "C_O(+5)", "Sommerfeld_factor_at_300_K": 60.0}}, "hole_capture": {"reaction": "C_O(+5) + h⁺ → C_O(+6)", "centre": "repulsive", "energy_released_eV": {"HSE06": 2.6, "DD-r²SCAN": 3.71, "HISS": 3.35, "r²SCAN": 1.73}, "barrier_on_the_curves_eV": {"r²SCAN": 0.0}, "Marcus's_barrier_eV": {"HSE06": 0.08, "DD-r²SCAN": 0.39, "HISS": 0.25, "r²SCAN": 0.0}, "emitted_light_eV": {"HSE06": 0.82, "DD-r²SCAN": 1.83, "HISS": 1.46}, "its_width_at_0_K_eV": {"DD-r²SCAN": 0.73, "HISS": 0.74}, "absorbed_light_that_frees_the_carrier_eV": {"HSE06": 4.49, "DD-r²SCAN": 5.75, "HISS": 5.38, "r²SCAN": 3.57}, "doubts_on_the_cross_section": "A point charge overstates the repulsion of so heavy or weakly screened a carrier.", "direct_multiphonon_cross_section_at_300_K_cm²": {"HSE06": "under 1e-24", "DD-r²SCAN": "under 1e-24", "HISS": "under 1e-24", "r²SCAN": "under 1e-24"}, "in_HSE06": {"coupling_eV_per_u½Å": 0.0056, "coupling_taken_at": "C_O(+6)", "Sommerfeld_factor_at_300_K": 1.1e-11}}, "agreement_between_methods": {"the_level_lies": {"in the gap's lower half": "HSE06, DD-r²SCAN, HISS and r²SCAN"}, "the_electron's_capture_is": {"inverted": "HSE06, DD-r²SCAN, HISS and r²SCAN"}, "the_hole's_capture_is": {"inverted": "HSE06, DD-r²SCAN and HISS", "not inverted": "r²SCAN"}, "range_of_λ_among_the_hybrids_as_percent_of_its_mean": 7}, "atoms_in_HSE06": {"orbital_that_takes_the_carrier": "By Löwdin's projections at x = 0.5 and one k-point, which can make like atoms differ, it has 28% on Al3 (mostly p), 12% on Al1 (mostly p), 11% on Al5 (mostly p) and 8% on Al6 (mostly p), and 2% on the half of the atoms that is furthest from the defect.", "bonds_and_near_distances_that_change_most_Å_from_+6_to_+5": ["Al2–O1 2.283 → 2.135", "Al9–O3 2.460 → 2.329", "O8–Al10 2.257 → 2.137", "Al3–O9 1.774 → 1.886", "Al10–O7 2.234 → 2.124", "O6–Al11 2.118 → 2.029"], "columns": "atom | place at x = 0, in Å from the defect's middle | move to x = 1, in Å | moments at x = 0 and 1, in μB | Bader charges likewise", "nearest_atoms": ["O1 | 0.15 -0.23 0.06 | -0.03 -0.37 -0.05 | 0.00 0.04 | -1.43 -1.43", "C1 | -0.96 0.00 -0.68 | 0.01 -0.13 -0.05 | 0.00 0.02 | 2.17 2.11", "O2 | -2.01 0.07 0.21 | 0.03 -0.04 -0.03 | 0.00 0.01 | -1.45 -1.45", "O3 | -1.11 -1.04 -1.60 | -0.07 -0.08 -0.08 | 0.00 0.00 | -1.44 -1.45", "O4 | -1.00 1.18 -1.43 | 0.05 -0.10 -0.01 | 0.00 0.04 | -1.43 -1.43", "Al1 | -0.51 0.10 1.65 | 0.08 0.11 -0.12 | 0.00 0.14 | 2.56 2.46", "Al2 | 2.11 -1.15 -0.67 | -0.05 0.00 0.00 | 0.00 0.01 | 2.59 2.59", "Al3 | -0.52 3.13 -0.61 | 0.12 -0.14 0.13 | 0.00 0.23 | 2.57 2.13", "Al4 | -0.42 -2.77 -1.03 | 0.01 0.01 0.00 | 0.00 0.00 | 2.58 2.58", "Al5 | 2.11 1.54 1.75 | -0.05 0.04 -0.06 | 0.00 0.11 | 2.58 2.54", "Al6 | 2.11 1.56 -1.16 | -0.04 0.01 0.05 | 0.00 0.09 | 2.58 2.56", "Al7 | -0.49 -2.77 1.80 | -0.01 0.06 -0.02 | 0.00 0.00 | 2.58 2.58", "Al8 | -0.25 0.18 -2.93 | 0.01 0.00 -0.02 | 0.00 0.00 | 2.59 2.58", "O5 | 2.56 2.73 0.28 | 0.06 0.05 0.01 | 0.00 0.04 | -1.72 -1.76", "O6 | 1.17 2.95 2.40 | 0.03 0.06 0.05 | 0.00 0.03 | -1.71 -1.73", "O7 | -1.15 -1.22 2.54 | 0.02 0.09 -0.04 | 0.00 0.00 | -1.72 -1.72", "O8 | -1.21 1.46 2.46 | -0.01 -0.01 0.05 | 0.00 0.03 | -1.72 -1.73", "Al9 | -2.90 -1.18 -3.29 | 0.01 0.00 0.01 | 0.00 0.00 | 2.59 2.59", "O9 | -1.17 4.13 -1.93 | 0.02 -0.08 0.07 | 0.00 0.00 | -1.72 -1.72", "Al10 | -0.40 0.17 4.12 | -0.02 0.01 -0.10 | 0.00 0.00 | 2.58 2.58", "Al11 | 1.97 4.30 3.82 | -0.01 0.00 -0.01 | 0.00 0.00 | 2.59 2.59"]}, "curves_in_HSE06": {"columns": "x | Q in u½Å | the cell's energy in eV above its own minimum, of C_O(+6) | of C_O(+5). Brackets mark a point that the curve leaves out, as one charge's electrons are changing their state there or before it, and a dash one that wasn't obtained.", "points": ["-1.32 | -3.70 | 2.610 | –", "-0.98 | -2.75 | 1.411 | –", "-0.65 | -1.83 | 0.609 | (3.143)", "-0.32 | -0.90 | 0.143 | (2.387)", "0.00 | 0.00 | 0.000 | 1.489", "0.25 | 0.70 | 0.086 | 0.868", "0.50 | 1.40 | 0.344 | 0.397", "0.75 | 2.10 | 0.776 | 0.102", "1.00 | 2.80 | 1.387 | 0.000", "1.29 | 3.62 | 2.341 | 0.149", "1.59 | 4.44 | 3.547 | 0.608", "1.89 | 5.27 | 5.015 | 1.406", "2.20 | 6.14 | 6.753 | 2.606"]}, "host_crystal": {"primitive_cell_Å": ["-4.7596 0.0000 0.0000", "2.3798 -4.1219 0.0000", "-2.3798 1.3740 4.3321"], "supercell_matrix": [[-2, -3, -1], [0, 2, -1], [3, 0, -1]], "nearest_image_Å": 12.7, "means_over_directions_in_r²SCAN": {"optical_permittivity": 3.1, "static_permittivity": 10.1, "mean_longitudinal_optical_phonon_meV": 108}, "masses_of_one_band_and_valley_in_HSE06": {"electron": {"density_of_states": 0.38, "harmonic_mean": 0.38}, "hole": {"density_of_states": 2.1, "harmonic_mean": 0.9}}}, "notes_on_the_results": {"notes_with_values_in_HSE06_unless_they_name_another_method": ["In C_O(+6), C has left its site.", "This C_O(+5) lies 0.70 eV above the lowest that was found at that charge, and so is metastable. The level between the two charges' lowest states is at 1.91 eV from the valence band's edge.", "In C_O(+5), C has left its site.", "C_O(+5) is never the lowest charge (a negative U), by at least 0.74 eV: +6 and +4 are equal at 1.16 eV from the valence band's edge.", "The search for starts, in HSE06 or r²SCAN, met a state well under its own lowest C_O(+5), at this charge or another, in which the host had rearranged further or another defect had formed. That state wasn't taken as a start.", "In HSE06, DD-r²SCAN, HISS and r²SCAN the charge correction of C_O(+6) is large or fits poorly, so the level is less sure.", "In HSE06, DD-r²SCAN, HISS and r²SCAN the charge correction of C_O(+5) is large or fits poorly, so the level is less sure.", "In HSE06, HISS and r²SCAN the range of the electron's barrier includes an extension from a point at which two orbitals seem to mix, which tends to be too high."]}, "run_times": ["HSE06 relaxation and search for lower electronic states in our DFT code, 4 runs (190 atoms): 17 to 22 s each on one H100.", "HSE06 in our DFT code: both charges' relaxations, the points of both curves, and the searches for lower electronic states (190 atoms): 126 s on one H100.", "HSE06 relaxation of the perfect supercell, and band edges in the primitive cell, in our DFT code (190 atoms): 22 s on one H200.", "HSE06 electron–phonon couplings with the band edges in our DFT code (190 atoms): 104 s on one H100.", "DD-r²SCAN in our DFT code: both charges' relaxations, the points of both curves, and the searches for lower electronic states (190 atoms): 166 s on one H100.", "DD-r²SCAN relaxation of the perfect supercell, and band edges in the primitive cell, in our DFT code (190 atoms): 14 s on one H200.", "HISS in our DFT code: both charges' relaxations, the points of both curves, and the searches for lower electronic states (190 atoms): 169 s on one H100.", "HISS relaxation of the perfect supercell, and band edges in the primitive cell, in our DFT code (190 atoms): 28 s on one H200.", "r²SCAN in our DFT code: both charges' relaxations, the points of both curves, and the searches for lower electronic states (190 atoms): 667 s on 32 vCPUs (AMD EPYC 9755).", "r²SCAN relaxation of the perfect supercell, and band edges in the primitive cell, in our DFT code (190 atoms): 12 s on 32 vCPUs (AMD EPYC)."]}